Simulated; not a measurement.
{"formula": "NiCl3", "space_group": "P312", "property": "magnetic ground state among collinear orders", "method": {"name": "r²SCAN+U+rVV10 (U = 2.4 eV on Ni)", "program": "dft", "known_error": "On oxides and halides with a U in our tests, it told rightly whether a magnet has a net moment or is an antiferromagnet in 158 of 184, missed measured ordered moments by 0.3 μB on average, and gave an order to 10 of 11 that really have none. Its competing phases and elements may have used any of our builds. Put on one zero, their energies agreed within 0.13 meV per atom in nine of ten, but about one magnetic run in fifty ended in another state."}, "notes": ["The moments are spins alone, and a site's is that within a sphere whose radius is about 0.4 of its atom's shortest bond.", "A label such as Ni1 counts that element's sites, in the structure's order.", "In our tests on five chlorides and bromides, the gap in r²SCAN with a U was up to 1.5 eV too narrow."], "caution": "Some of these results are doubtful; see the notes after them.", "structure": {"cell": {"a": 5.877, "c": 16.87}, "sites": [["Ni", "1a", 0, 0, 0], ["Ni", "1c", "1/3", "2/3", 0], ["Ni", "2g", 0, 0, 0.3288], ["Ni", "2i", "2/3", "1/3", 0.3288], ["Cl", "6l", 0.0307, 0.3532, 0.0769], ["Cl", "6l", 0.3531, 0.0287, 0.4053], ["Cl", "6l", 0.3533, 0.0318, 0.7483]], "relaxed_in": "r²SCAN+U+rVV10 (U = 2.4 eV on Ni)", "starting_structure": "a guess, made by putting other elements into another crystal's structure, and relaxing or resizing it with learned potentials"}, "values": {"magnetic_order": "ferrimagnetic", "kind_of_order_is_decided_in_this_method": false, "net_moment_μB_per_formula_unit": 0.33, "magnetisation_T": 0.046, "site_moments_μB": {"Ni1": -1.65, "Ni3": 1.65, "Cl1": -0.05, "Cl2": 0.04, "Cl3": 0.04}, "list_of_orders": [{"order": "spins opposed in all of the Ni1–Ni3 pairs at 5.55 Å, all of the Ni3–Ni3 pairs at 5.77 Å and none of the Ni1–Ni1 pairs at 5.88 Å", "energy_meV_per_magnetic_atom": -2.0}, {"order": "spins opposed in none of the Ni1–Ni3 pairs at 5.55 Å, none of the Ni3–Ni3 pairs at 5.77 Å and 2/3 of the Ni1–Ni1 pairs at 5.88 Å", "energy_meV_per_magnetic_atom": -1.6}, {"order": "the ground state's order (spins opposed in all of the Ni1–Ni3 pairs at 5.55 Å, none of the Ni3–Ni3 pairs at 5.77 Å and none of the Ni1–Ni1 pairs at 5.88 Å)", "energy_meV_per_magnetic_atom": -1.5}, {"order": "parallel spins", "energy_meV_per_magnetic_atom": 0}]}, "ground_state": {"method": "r²SCAN+U+rVV10", "program": "dft", "energy_above_hull_meV_per_atom": 140}, "notes_on_the_results": {"notes": ["By their coarse meshes of k-points, the list's energies can be several meV off.", "The magnetic order is undecided, since the lowest states are too close to rank with confidence. One of them has opposed spins and no net moment, and the values are for another. Spins are opposed in all of the Ni1–Ni3 pairs at 5.55 Å and in none of the Ni3–Ni3 pairs at 5.77 Å.", "No state is clearly lower than this one, of those found from 15 collinear starts. The list's distances and energies, per magnetic atom, are from rougher runs with fewer k-points, on the structure relaxed from parallel spins. With the full k-points, and relaxed only where that promised a gain, this state lies 1.5 meV per magnetic atom below parallel spins. Relaxing this order promised next to no gain, so its structure is the one to which the parallel start relaxed. The gap depends on the order: in r²SCAN+U+rVV10 and on the same k-points, another state, with opposed spins and no net moment, has a gap that is 0.06 eV wider. The list leaves out further states, from −1.4 up. The atoms that count as magnetic here are half of the Ni."]}}